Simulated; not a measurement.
{"formula": "IrSbXeF12", "space_group": "Cc", "property": "effective masses", "method": {"name": "r²SCAN+rVV10 without spin–orbit coupling or phonons, as the bare bands' conductivity masses, averaged over each edge's carriers at 300 K", "program": "The DFT code and BoltzTraP2 26.3.1"}, "notes": ["A carrier's mass is the harmonic mean over directions.", "The distance to the next band is the least at one k-point, among the states within 0.1 eV of the edge.", "The moments are held in their order, which a real crystal may have lost at 300 K. Another order, even of nearly the same energy, can halve or double a heavy mass.", "Values are capped at 50 mₑ. A heavier mass is only rough, and the interpolation's noise can make it far too light.", "Coordinates of k are in the reciprocal axes of the conventional cell.", "The remaining notes are on the crystal's structure and ground state.", "The ground state's two gaps alone don't show whether spin–orbit coupling has inverted the bands.", "Without a U, the gap in r²SCAN+rVV10 of a compound with moments on an open d shell can be several times too narrow.", "With spin–orbit coupling a gap in r²SCAN+rVV10 is usually too narrow, unless the bands are inverted, so it needn't be nearer the real one than the gap without.", "The magnetic orders were compared without spin–orbit coupling, which is strong on Ir, and can change which is lowest.", "r²SCAN+rVV10 can choose the wrong magnetic order, or give one to a crystal that really has none."], "caution": "Some of these results are doubtful; see the notes after them.", "structure": {"cell": {"a": 5.693, "b": 20.453, "c": 7.958, "beta": 89.72}, "sites": [["Ir", "4a", 0, 0.2504, 0], ["Sb", "4a", 0.2447, 0.416, 0.4169], ["Xe", "4a", 0.2448, 0.0848, 0.4175], ["F", "4a", 0.0132, 0.3908, 0.2635], ["F", "4a", 0.0139, 0.4247, 0.584], ["F", "4a", 0.2193, 0.3177, 0.0054], ["F", "4a", 0.2383, 0.1885, 0.9838], ["F", "4a", 0.2394, 0.4948, 0.8615], ["F", "4a", 0.2409, -0.0008, 0.3183], ["F", "4a", 0.2403, 0.1859, 0.5223], ["F", "4a", 0.2524, 0.3193, 0.4897], ["F", "4a", 0.4717, 0.392, 0.2572], ["F", "4a", 0.4788, 0.428, 0.5791], ["F", "4a", 0.4769, 0.2412, 0.2705], ["F", "4a", 0.4941, 0.2587, 0.7299]], "relaxed_in": "r²SCAN+rVV10", "starting_structure": "a calculated one from the Materials Project"}, "values": {"electron_mass_mₑ": "over 50", "electron_masses_by_direction_mₑ": {"along c": "over 50", "along a": "over 50", "along b": "over 50"}, "electron_density_of_states_mass_mₑ": 28, "effective_density_of_conduction_states_at_300_K_per_cm3": 3.7e+21, "conduction_bottom_at": "zone-boundary point k = (0, 0, 0.5)", "distance_to_the_next_conduction_band_of_its_spin_eV": 0.07, "hole_mass_mₑ": 19, "hole_masses_by_direction_mₑ": {"along a": 6.5, "along b": "over 50", "along c": "over 50"}, "hole_density_of_states_mass_mₑ": 14, "effective_density_of_valence_states_at_300_K_per_cm3": 1.3e+21, "valence_top_at": "zone-boundary point k = (0.5, 0.5, 0)", "distance_to_the_next_valence_band_of_its_spin_eV": 0.43}, "ground_state": {"method": "r²SCAN+rVV10", "program": "dft", "energy_above_hull_meV_per_atom": 39, "magnetic_order": "antiferromagnetic"}, "notes_on_the_results": {"notes": ["Spin–orbit coupling, which is left out, takes much of r²SCAN+rVV10's gap, so the real masses may be far from these, and even several times lighter.", "The conduction band comes within 0.02 eV of its bottom at the zone-boundary point k = (0.5, 0.5, 0.5) too.", "Electrons, whose edge lies at the zone-boundary point k = (0, 0, 0.5): 390 mₑ along c, 2300 along a and 23000 along b, with a harmonic mean of 990. Their band comes within 0.02 eV of that edge at the zone-boundary point k = (0.5, 0.5, 0.5), where the gap counts as direct. Their density-of-states mass, with all bands and valleys, is 27.9 mₑ. At the edge's own wavevector, the next band of its spin lies 0.09 eV higher. Among the states within 0.1 eV of the edge, that vertical distance falls to about 0.07 eV.", "The valence band comes within 0.02 eV of its top at the zone-boundary point k = (0.5, 0.5, 0.5) too.", "Holes, whose edge lies at the zone-boundary point k = (0.5, 0.5, 0): 6.52 mₑ along a, 1400 along b and 13000 along c, with a harmonic mean of 19.5. Their band comes within 0.02 eV of that edge at the zone-boundary point k = (0.5, 0.5, 0.5), where the gap counts as direct. Their density-of-states mass, with all bands and valleys, is 13.8 mₑ. At the edge's own wavevector, the next band of its spin lies 0.44 eV lower. Among the states within 0.1 eV of the edge, that vertical distance falls to about 0.43 eV.", "The gap of these bands, 0.74 eV, is well under HSE06's, 2.28, so their edges may be other states than the real ones, or have other shapes.", "The remaining notes are on the crystal's structure and ground state.", "The crystal's relaxation moved far from the starting structure."], "on_the_method": {"known_error": "We have no test on magnets or on crystals of molecules or on bands as narrow as its electrons' and holes', whose masses depend strongly on the functional, and whose real carriers often hop as small polarons."}}, "run_times": {"this_property": ["r²SCAN+rVV10 single point with band energies, 4 runs (30 atoms, 108 k-points, spin-polarised): from 2.0 min (bands at 74 k-points) to 7.3 min (bands at 320 k-points) on 16 vCPUs, summing to 18 min.", "BoltzTraP2, band interpolation and Boltzmann transport (30 atoms, 8 bands, 152 irreducible k-points): 3 s on 4 vCPUs (AMD EPYC).", "Together these used 4.8 vCPU-hours."]}}